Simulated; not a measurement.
{"material": "amorphous B₆₈Al₃₂ oxynitride with 38% N", "family": "silicate glasses and oxynitrides", "design": {"base": "B", "second": "Al", "second_percent": 32, "third": null, "third_percent": 0, "fourth": null, "fourth_percent": 0, "nitrogen": 38}, "nominal_atomic_percent": {"Al": 14.16, "B": 30.08, "N": 21.19, "O": 34.57}, "method": "One cell of this glass, which learned potentials quenched from the melt and DFT then relaxed. One cell's values scatter about the glass's. Springs kept the hot anions from pairing. So fast a quench leaves more disorder than a real glass has, and the composition may really crystallise or unmix. VASP then calculated the cells in r²SCAN+rVV10 at one k-point, without spin. A cell counts as relaxed if no force is over 0.15 eV/Å. A learned potential proposes how the ions follow a strain or a field, and directions in which it slides are pinned. That can leave one cell's modulus a fifth too high. The moduli are Voigt's averages, an upper bound. Neighbours are counted within 1.32 times the cation's usual distance to its three nearest anions, and their means are over the cations. The mean bond length averages each kind of bond's median. The formation energy is from the elements' crystals and molecules, whose runs had their own cutoff and k-meshes, with no correction. The electrons' responses are plain r²SCAN's. The spectrum is of independent electrons on a finer mesh, with the empty bands raised by HSE06's shift. Tauc's line is fitted where α is 30,000 to 200,000 per cm, and no gap is given where it ends well below the cells' lowest transitions. The index is at 633 nm, from ε∞ in a finite field, with that spectrum's dispersion.", "check_against_measurements": {"summary": "Against measurements on dense films and bulk glasses of oxides and oxynitrides, this method's mean error, and its root-mean-square error in a change, were: density 1% low and 5% (45 cases); Young's modulus 18% low and 21% (29 cases); index 1% high and 3% (34 cases); dielectric constant κ 3% low and 37% (76 cases); Tauc gap 13% low and 23% (31 cases, and 1 with no value). Over amorphous materials of all sorts, they were 1% high and 2% for 50 bond lengths, and 1% high and 13% for 53 coordination numbers. No formation energy or thermal conductivity was compared.", "properties": {"density": {"bar": "met", "least_change_taken_as_resolved": "12%"}, "Young's modulus": {"bar": "missed, with an error in a change of 21% (23% among films), against a bar of 11% and 64% for predicting no change", "least_change_taken_as_resolved": "26%"}, "refractive index": {"bar": "missed, with an error in a change of 4.1% among films, against a bar of 3.5% and 19% for predicting no change", "least_change_taken_as_resolved": "7%"}, "dielectric constant κ": {"bar": "missed, with an error in a change of 37% (45% among films), against a bar of 15% and 90% for predicting no change", "least_change_taken_as_resolved": "57%"}, "Tauc gap": {"bar": "missed, with an error in a change of 23%, against a bar of 9% and 39% for predicting no change", "least_change_taken_as_resolved": "26%"}, "mean bond length": {"bar": "missed, with an error in a change of 2.7% among films, against a bar of 2% and 22% for predicting no change", "least_change_taken_as_resolved": "4%"}, "mean coordination number": {"bar": "missed, with an error in a change of 13% (15% among films), against a bar of 10% and 69% for predicting no change", "least_change_taken_as_resolved": "17%"}}}, "atoms_in_the_cell": {"Al": 15, "B": 31, "N": 22, "O": 36}, "density_g_per_cm3": 2.419, "youngs_modulus_gpa": 83.58, "mean_coordination": 3.435, "mean_bond_length_angstrom": 1.591, "formation_energy_ev_per_atom": -2.018, "static_dielectric_constant": 6.143, "refractive_index": 1.717, "tauc_gap_ev": 5.024, "bulk_modulus_gpa": 61.912, "shear_modulus_gpa": 32.777, "electronic_dielectric_constant": 2.888, "hse06_gap_between_levels_at_gamma_ev": 5.142, "failures": [], "structure_from_the_learned_potential": {"cubic_cell_side_angstrom": 10.359, "positions_angstrom": {"Al": [[7.381, 4.261, 4.268], [10.176, 1.931, 1.997], [10.051, 7.817, 4.88], [0.388, 7.528, 1.714], [3.918, 0.846, 5.24], [1.542, 2.049, 7.71], [0.349, 2.043, 5.375], [8.394, 6.471, 7.324], [4.357, 9.958, 2.768], [1.566, 9.524, 6.585], [3.246, 6.322, 0.176], [5.754, 5.2, 6.541], [0.771, 5.03, 0.559], [4.591, 5.874, 3.8], [10.101, 4.702, 5.996]], "B": [[2.605, 1.571, 1.809], [8.847, 1.198, 4.555], [8.191, 3.144, 1.606], [4.786, 8.285, 9.447], [0.862, 10.088, 9.306], [6.998, 4.893, 9.239], [8.857, 6.497, 9.974], [3.432, 6.684, 7.577], [9.493, 4.304, 3.018], [9.62, 3.955, 8.622], [8.183, 5.713, 1.317], [3.373, 3.628, 0.985], [8.096, 9.359, 4.582], [6.862, 7.176, 5.114], [5.962, 7.523, 7.479], [2.518, 7.402, 5.343], [6.178, 2.735, 5.524], [4.713, 1.614, 0.793], [10.17, 8.144, 8.512], [1.89, 9.174, 3.756], [7.597, 2.569, 8.584], [5.972, 1.142, 7.354], [4.774, 7.48, 1.657], [4.219, 9.804, 7.678], [3.078, 3.506, 4.407], [6.538, 1.08, 4.033], [1.601, 3.712, 2.777], [8.144, 7.401, 3.069], [1.185, 9.971, 1.454], [4.216, 2.927, 7.151], [5.734, 2.759, 10.101]], "N": [[7.493, 8.071, 4.172], [3.842, 0.82, 1.546], [0.314, 3.928, 2.168], [1.297, 8.974, 2.477], [0.679, 9.106, 8.184], [6.571, 2.503, 4.184], [8.534, 1.95, 1.28], [4.443, 7.713, 0.304], [6.653, 3.462, 9.297], [7.031, 7.516, 6.535], [8.172, 4.414, 2.206], [9.59, 6.312, 0.841], [6.24, 5.887, 4.734], [7.714, 5.637, 10.209], [9.219, 7.272, 8.801], [9.278, 4.341, 4.398], [5.2, 1.968, 6.376], [7.744, 0.324, 4.132], [2.68, 3.009, 2.098], [4.602, 3.065, 0.578], [1.467, 8.436, 5.003], [1.333, 1.004, 1.649]], "O": [[0.285, 4.207, 9.442], [8.938, 2.771, 8.654], [3.382, 9.99, 6.589], [9.586, 7.411, 3.183], [8.987, 1.767, 5.744], [10.037, 1.451, 3.765], [4.459, 6.173, 2.059], [3.238, 2.296, 7.83], [2.686, 4.608, 0.33], [5.284, 0.422, 4.082], [4.38, 4.239, 7.069], [1.166, 0.85, 6.371], [9.27, 4.82, 7.572], [5.072, 8.429, 2.572], [3.346, 6.924, 4.453], [5.794, 1.351, 10.315], [6.878, 5.5, 8.0], [7.513, 6.733, 2.111], [6.83, 3.817, 6.062], [3.821, 9.027, 8.709], [9.265, 9.299, 5.286], [7.148, 1.487, 7.9], [2.448, 7.102, 6.688], [5.478, 10.289, 7.664], [1.811, 4.101, 4.071], [3.12, 6.301, 8.776], [1.154, 1.005, 9.082], [4.183, 4.232, 4.295], [0.799, 3.329, 6.555], [5.957, 8.015, 8.745], [2.912, 2.235, 4.872], [4.77, 6.816, 7.036], [1.662, 6.616, 0.942], [0.713, 9.474, 0.215], [9.761, 6.515, 6.001], [2.975, 10.018, 3.953]]}}, "structure_relaxed_by_dft": {"cubic_cell_side_angstrom": 10.369, "positions_angstrom": {"Al": [[7.384, 4.27, 4.246], [10.179, 1.944, 2.0], [10.073, 7.833, 4.882], [0.379, 7.542, 1.701], [3.921, 0.839, 5.23], [1.552, 2.049, 7.719], [0.372, 2.042, 5.383], [8.418, 6.489, 7.34], [4.369, 9.967, 2.77], [1.571, 9.531, 6.595], [3.252, 6.328, 0.197], [5.775, 5.202, 6.543], [0.778, 5.038, 0.559], [4.603, 5.877, 3.794], [10.121, 4.722, 6.004]], "B": [[2.6, 1.565, 1.826], [8.857, 1.222, 4.576], [8.157, 3.131, 1.628], [4.789, 8.301, 9.457], [0.849, 10.094, 9.312], [6.999, 4.897, 9.259], [8.854, 6.499, 10.003], [3.448, 6.66, 7.588], [9.493, 4.322, 3.028], [9.642, 3.97, 8.63], [8.163, 5.708, 1.333], [3.381, 3.63, 1.01], [8.121, 9.379, 4.598], [6.869, 7.194, 5.117], [5.971, 7.516, 7.487], [2.53, 7.395, 5.355], [6.18, 2.74, 5.513], [4.694, 1.598, 0.779], [10.197, 8.137, 8.543], [1.902, 9.177, 3.753], [7.595, 2.584, 8.592], [5.983, 1.138, 7.346], [4.777, 7.497, 1.65], [4.233, 9.805, 7.669], [3.084, 3.506, 4.393], [6.553, 1.082, 4.025], [1.592, 3.718, 2.774], [8.147, 7.421, 3.079], [1.18, 9.982, 1.455], [4.224, 2.925, 7.144], [5.712, 2.759, 10.095]], "N": [[7.507, 8.095, 4.182], [3.831, 0.802, 1.539], [0.302, 3.931, 2.166], [1.312, 8.981, 2.473], [0.7, 9.096, 8.196], [6.579, 2.507, 4.171], [8.525, 1.94, 1.318], [4.44, 7.743, 0.308], [6.648, 3.465, 9.314], [7.041, 7.521, 6.544], [8.14, 4.408, 2.23], [9.588, 6.299, 0.861], [6.248, 5.901, 4.733], [7.692, 5.648, 10.237], [9.219, 7.289, 8.84], [9.288, 4.386, 4.401], [5.207, 1.964, 6.366], [7.765, 0.335, 4.147], [2.679, 3.004, 2.114], [4.609, 3.067, 0.598], [1.49, 8.431, 5.006], [1.321, 1.008, 1.65]], "O": [[0.301, 4.223, 9.451], [8.935, 2.803, 8.669], [3.391, 9.993, 6.579], [9.601, 7.444, 3.181], [9.014, 1.794, 5.765], [10.057, 1.486, 3.773], [4.449, 6.177, 2.046], [3.251, 2.294, 7.833], [2.681, 4.613, 0.367], [5.297, 0.416, 4.089], [4.397, 4.24, 7.06], [1.177, 0.848, 6.379], [9.301, 4.844, 7.58], [5.084, 8.434, 2.581], [3.372, 6.927, 4.468], [5.75, 1.335, 10.271], [6.903, 5.504, 8.007], [7.51, 6.746, 2.129], [6.838, 3.822, 6.048], [3.829, 9.043, 8.709], [9.299, 9.322, 5.292], [7.149, 1.507, 7.898], [2.452, 7.072, 6.703], [5.498, 10.284, 7.647], [1.806, 4.105, 4.071], [3.166, 6.279, 8.8], [1.144, 1.005, 9.081], [4.187, 4.238, 4.272], [0.807, 3.337, 6.561], [5.952, 8.007, 8.754], [2.917, 2.233, 4.868], [4.784, 6.802, 7.039], [1.654, 6.639, 0.924], [0.672, 9.484, 0.222], [9.778, 6.537, 6.008], [2.987, 10.029, 3.953]]}}, "run_times": ["melt and quench on the learned potential PET-MAD-S 1.6 (with VASP's single points, to correct its pressure), 6 runs (95 to 104 atoms): 4,840 to 8,359 s each on 4 vCPUs (AMD EPYC).", "r²SCAN+rVV10 relaxation in VASP, 6 runs (95 to 104 atoms): 154 to 481 s each on 16 vCPUs (AMD EPYC, Intel Xeon).", "r²SCAN response to a field in VASP, 4 runs (95 to 104 atoms): 687 to 1,040 s each on 16 vCPUs (AMD EPYC).", "r²SCAN response to a field in VASP (again, by damped steps, as the Born charges had missed their sum rule) (104 atoms): 675 s on 16 vCPUs (Intel Xeon).", "r²SCAN+rVV10 force constants in VASP, 4 runs (95 to 104 atoms): 441 to 567 s each on 16 vCPUs (AMD EPYC).", "r²SCAN+rVV10 elastic constants in VASP, 5 runs (95 to 104 atoms): 520 to 950 s each on 16 vCPUs (AMD EPYC, Intel Xeon).", "HSE06 levels in VASP, 4 runs (95 to 104 atoms): 85 to 105 s each on 16 vCPUs (AMD EPYC, Intel Xeon).", "r²SCAN optical spectrum in VASP, 4 runs (95 to 104 atoms): 218 to 407 s each on 16 vCPUs (AMD EPYC, Intel Xeon).", "r²SCAN+rVV10 elastic constants in VASP, with no result: 988 s on 16 vCPUs (AMD EPYC)."]}